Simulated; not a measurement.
{"formula": "Y4Au5In", "space_group": "P4/mmm", "property": "Mössbauer parameters", "of": {"nucleus": "197Au"}, "method": {"name": "r²SCAN", "program": "dft", "known_error": "Those of linear gold(I) were 11 to 38% too small, and those of square-planar gold(III) up to 1.9 mm/s off, most of all where the measured one is near zero."}, "notes": ["Spin–orbit coupling is left out, which can move the gradients at and beside Au and In. In our tests it moved some heavy elements' by next to nothing, and Bi's in Bi₂Se₃ by over half.", "The line was fitted to shifts from −1.47 to +2.45 mm/s, so one outside that range may be further off."], "caution": "Some of these results are doubtful; see the notes after them.", "structure": {"cell": {"a": 3.589, "c": 17.496}, "sites": [["Y", "2g", 0, 0, 0.1026], ["Y", "2g", 0, 0, 0.3083], ["Au", "1c", 0.5, 0.5, 0], ["Au", "2h", 0.5, 0.5, 0.2039], ["Au", "2h", 0.5, 0.5, 0.4008], ["In", "1b", 0, 0, 0.5]], "relaxed_in": "r²SCAN", "starting_structure": "a calculated one from the Alexandria database"}, "values": {"sites": {"Au1": {"isomer_shift_mm_per_s": null, "quadrupole_splitting_mm_per_s": 0.17}, "Au2": {"isomer_shift_mm_per_s": null, "quadrupole_splitting_mm_per_s": 0.4, "Vzz_1e21_V_per_m2": 3.78, "asymmetry": 0, "Vzz_axis": "along c (towards a neighbouring Au)"}, "Au3": {"isomer_shift_mm_per_s": null, "quadrupole_splitting_mm_per_s": -0.73, "Vzz_1e21_V_per_m2": -6.89, "asymmetry": 0, "Vzz_axis": "along c"}}}, "ground_state": {"method": "r²SCAN", "program": "dft", "energy_above_hull_meV_per_atom": 110, "magnetic_order": "none"}, "notes_on_the_results": {"notes": ["The parameters are for atoms at rest. Velocities are for the γ ray of 77.3 keV. The splitting has the sign of eQVzz, for the ground level's tabulated quadrupole moment Q of +547 mb (Stone, IAEA, INDC(NDS)-0833, 2021). A site's number counts its element's sites in the structure's order.", "At Au1 the isomer shift comes out as +5.97 mm/s.", "At Au1, a coarser mesh of k-points changes the quadrupole splitting by 0.05 mm/s.", "So its gradient, in 10²¹ V/m², isn't given as a value: Vzz = +1.59 along c and η = 0.", "At Au2 the isomer shift comes out as +5.89 mm/s.", "At Au2, a coarser mesh of k-points changes the quadrupole splitting by 0.03 mm/s.", "At Au3 the isomer shift comes out as +5.71 mm/s.", "By Löwdin's projections in the DFT code, Au1's d orbitals hold 9.60 electrons, and dxy + dx²−y² − (dxz + dyz)/2 − dz² is 0.00, with z along the axis of Vzz; Au2's d orbitals hold 9.61 electrons, and dxy + dx²−y² − (dxz + dyz)/2 − dz² is −0.01, with z along the axis of Vzz; Au3's d orbitals hold 9.62 electrons, and dxy + dx²−y² − (dxz + dyz)/2 − dz² is −0.01, with z along the axis of Vzz. These counts move charge from anions to cations, so they compare only between sites with like neighbours, and to about 0.03 electron. A positive imbalance makes Vzz more positive, but uneven p orbitals, which aren't counted, often outweigh it.", "The isomer shift is against a source in Pt, from the density at the nucleus by a straight line that is fitted to the measured shifts of 12 sites. It misses those by nearly a fifth of their range, so the shift isn't given as a value."]}, "run_times": {"this_property": ["r²SCAN single point with electric field gradients (10 atoms, 1,734 k-points): 54 s on 4 vCPUs (Intel Xeon).", "r²SCAN single point with electric field gradients on a coarser k-mesh as a check (10 atoms, 900 k-points): 87 s on 4 vCPUs (Intel Xeon).", "r²SCAN single point (10 atoms, 392 k-points): 47 s on 4 vCPUs (Intel Xeon).", "Together these used 13 vCPU-minutes."]}}